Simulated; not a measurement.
{"material": "amorphous Si₆₆B₃₄ oxynitride with 39% N", "nominal_atomic_percent": {"B": 13.43, "N": 23.59, "O": 36.9, "Si": 26.07}, "how_its_cells_were_made": "The learned potential PET-MAD-S 1.6 cooled 6 melts of about 99 atoms (starting temperature 3900 to 4400 K) at 110 to 120 K/ps, with its pressure corrected to DFT's, to 45% of their starting temperature, and then to 300 K in a few ps. VASP, in r²SCAN+rVV10 without spin, then relaxed each glass's atoms and volume at 0 K. Springs kept the hot anions from pairing. So fast a quench leaves more disorder than a real glass has, and the composition may really crystallise or unmix.", "caution": "Some of these results are doubtful; see the notes after them.", "cell": "Number 3 of 6. One cell's values scatter about the glass's.", "atoms_in_the_cell": {"B": 14, "N": 24, "O": 37, "Si": 26}, "structure": {"method": "A learned potential's quench, last relaxed in r²SCAN+rVV10 by our DFT code.", "cubic_cell_side_angstrom": 11.265, "positions_angstrom": {"B": [[9.81, 0.74, 0.35], [10.52, 9.96, 5.78], [11.13, 3.73, 9.13], [10.87, 2.91, 6.68], [3.36, 4.63, 8.63], [6.78, 1.71, 8.26], [2.38, 4.94, 6.42], [8.12, 5.62, 2.92], [1.16, 2.13, 7.38], [9.29, 10.26, 7.93], [7.89, 1.84, 4.29], [4.59, 7.56, 2.04], [10.9, 0.27, 9.61], [9.39, 5.77, 9.65]], "N": [[9.58, 11.14, 9.09], [0.88, 7.91, 8.65], [9.66, 3.53, 6.36], [7.28, 2.88, 5.12], [0.91, 3.65, 10.16], [6.72, 0.47, 9.07], [8.0, 9.85, 7.56], [8.76, 5.2, 4.17], [4.34, 8.61, 2.75], [0.82, 10.82, 9.1], [2.56, 5.68, 9.28], [0.08, 2.83, 8.05], [4.74, 6.35, 1.42], [3.32, 4.31, 0.34], [10.91, 1.22, 10.76], [10.45, 9.79, 7.19], [5.0, 2.05, 11.06], [7.28, 6.95, 0.23], [9.86, 4.56, 9.01], [5.55, 9.5, 7.39], [7.31, 4.54, 7.36], [9.03, 6.58, 2.3], [8.1, 2.32, 8.61], [7.18, 7.25, 6.45]], "O": [[4.18, 6.52, 4.51], [2.61, 4.56, 5.13], [9.49, 8.67, 0.62], [2.25, 1.47, 7.86], [2.22, 1.47, 0.11], [9.51, 10.54, 5.08], [6.01, 6.57, 8.9], [3.56, 0.05, 9.69], [6.83, 9.0, 9.81], [6.99, 5.19, 2.33], [4.39, 3.97, 9.21], [2.0, 7.95, 3.85], [10.78, 7.26, 4.42], [0.71, 3.15, 1.45], [0.98, 5.67, 0.52], [4.44, 4.25, 3.11], [11.16, 9.1, 2.6], [7.48, 0.59, 4.02], [1.66, 6.04, 6.77], [3.83, 8.96, 5.44], [3.04, 4.2, 7.37], [11.11, 5.02, 2.99], [7.05, 9.49, 4.97], [5.9, 2.21, 7.35], [2.27, 5.27, 2.56], [0.68, 2.22, 6.06], [6.03, 4.52, 11.25], [9.12, 2.37, 3.86], [8.52, 1.03, 11.24], [10.11, 11.16, 1.37], [8.36, 6.57, 9.01], [3.47, 7.65, 7.72], [0.43, 9.58, 5.17], [5.15, 4.36, 5.71], [9.76, 6.22, 10.88], [8.53, 9.68, 2.83], [2.78, 10.13, 7.51]], "Si": [[9.83, 9.66, 1.88], [7.08, 6.2, 7.65], [6.3, 5.76, 0.97], [8.14, 10.4, 4.22], [3.69, 5.0, 1.86], [0.84, 2.35, 0.01], [0.91, 4.73, 1.87], [4.72, 3.66, 10.78], [8.94, 7.14, 0.71], [8.3, 0.94, 9.62], [8.8, 3.66, 4.87], [3.6, 8.02, 4.15], [3.68, 1.22, 10.78], [1.95, 4.94, 10.68], [2.07, 6.89, 8.14], [6.99, 8.88, 6.47], [0.51, 8.49, 3.98], [7.01, 7.4, 9.87], [3.95, 9.04, 7.04], [8.76, 3.74, 7.88], [2.37, 0.02, 8.56], [0.47, 9.38, 8.22], [6.32, 3.48, 6.36], [6.62, 10.11, 8.56], [4.11, 4.91, 4.59], [10.08, 6.11, 3.57]]}}, "density": {"method": "The volume that VASP's r²SCAN+rVV10 gave after the learned potential's quench.", "known_error": "It was 4% from the measured density (root mean square) in 45 oxide glasses and dense films.", "caution": "Some of these results are doubtful; see the notes after them.", "g_per_cm3": 2.1, "notes_on_the_results": {"caution": ["In this cell, 8% of the volume lies over 2.2 Å from any atom, where another cell of this glass has 2%. Such holes can put the density, the conductivity and the dielectric constants far under a dense film's."]}}, "thermal_conductivity": {"method": "Calculated by the harmonic theory of Allen and Feldman, in r²SCAN+rVV10 without spin, by our plane-wave PAW DFT code. That relaxed the cell's atoms again at its volume, to 0.003 eV/Å, and found its force constants by perturbation theory, at 500 eV and Γ. They were interpolated to 4×4×4 wavevectors, with the long-ranged forces of the Born charges. A mode's diffusivity sums its couplings to the others by the heat flux, and we gave that sum's delta function a Gaussian's standard deviation of 1.8 meV, which is four spacings of the lower half of the modes. The modes have Bose–Einstein statistics, and the structure is frozen at every temperature. Anharmonicity, the long free paths of sound waves, any electrons' heat and a film's interfaces are left out.", "known_error": "It usually reads low, and it failed its check on films. For about 55 bulk oxide glasses at room temperature, it gave a median 0.8 of the measured value, and 0.65 to 1.1 for eight in ten. About a quarter of those were measured as diffusivities, which we multiplied by our own heat capacities. For 19 oxide and nitride films the median was 0.8 too, but that range was 0.5 to 1.6, and it predicted the changes between one laboratory's films no better than assuming none. In–Zn and In–Ga–Zn oxides read 0.45 to 0.75, and no oxide of Hf or Zr could be checked. Other temperatures are nearly unchecked, and the cold values can be much lower still, as Si₃N₄'s was at 100 K.", "at_300_k_w_per_m_k": 0.744, "along_x_y_and_z_at_300_k_w_per_m_k": [0.734, 0.78, 0.719], "by_temperature_w_per_m_k": {"100 K": 0.341, "150 K": 0.488, "200 K": 0.597, "250 K": 0.68, "300 K": 0.744, "400 K": 0.835, "500 K": 0.893, "600 K": 0.932}}, "dielectric_response": {"method": "Perturbation theory in r²SCAN+rVV10 by our DFT code, on a shifted 2×2×2 mesh, with the ions' part from the harmonic modes at Γ. One soft mode can dominate that part in a cell.", "known_error": "These weren't themselves checked against measurements. In 356 oxide cells both constants were a median 2% above those of a method in VASP, whose static constant erred by about 25% against measured oxides. That one was 1.6 to 1.8 times too high for five of nine films with much La or Zr, and only 0.4 to 0.6 of the four highest measured constants, those of Nb₂O₅, SrTa₂O₆, LaLuO₃ and a bismuth borate.", "electronic_dielectric_constant": 2.5, "static_dielectric_constant": 4.22, "mean_born_charges_e": {"B": 1.91, "N": -1.94, "O": -1.64, "Si": 3.1}}, "notes_on_the_results": {"caution": ["In this cell, as last relaxed in r²SCAN+rVV10 by our DFT code, boron has only two neighbours within 2 Å at 1 of 14 sites. The learned potential's fast quench often leaves such atoms, which a real glass needn't have. In r²SCAN+rVV10, cells with them typically have a harmonic mode at 1,800 to 2,100 cm⁻¹, which cells without them lack."]}, "run_times": ["r²SCAN+rVV10 relaxation, perturbation theory with a field and Allen–Feldman sums in our DFT code (101 atoms): 375 s on 16 vCPUs (AMD EPYC)."]}